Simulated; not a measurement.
{"what": "the Si 2p, Hf 4f and O 1s XPS lines at a defect", "defect": "a vacancy of O", "place": "0.2 Å into the monoclinic HfO₂ from interface 1, monoclinic HfO₂(001) under amorphous SiO₂", "stack": "monoclinic HfO₂(001) on amorphous SiO₂", "series": ["XPS lines: the O vacancy in a stack of monoclinic HfO₂(001) on amorphous SiO₂, by its depth at interface 1, monoclinic HfO₂(001) under amorphous SiO₂"], "model": "The clean cell has 267 atoms and is 11.5 × 11.6 Å in the plane. It repeats 13 Å of monoclinic HfO₂ and 14 Å of amorphous SiO₂, with no vacuum. The periodic stack has 13 Å of monoclinic HfO₂(001), at its own lattice, and 14 Å of amorphous SiO₂, with two abrupt interfaces and no hydrogen. The glass was melted and quenched between the crystal's faces, with springs to keep the crystal whole, on the learned potential NEP89, and then annealed on the learned potential PET-MAD, while a restraint kept the layers from polarising along the normal. This one was chosen from 8 that r²SCAN relaxed, by their energies, gaps, built-in fields and odd coordinations. r²SCAN aged it by keeping whichever of 377 local disturbances lowered it, and relaxed its atoms and its period. It is one model of many possible local structures.", "method": "XPS binding energies by ΔSCF in VASP 6.6.1, with plane waves to 420 eV and PAW potentials, in the screened hybrid HSE06, the meta-GGA r²SCAN and the GGA PBEsol, each self-consistent. A binding energy is the total energy with one core electron taken from one atom, less the ground state's, with the atoms held. The valence electrons relax about the hole. The hole is spherical and has no spin, and the other core electrons are frozen, so there are no multiplets, spin–orbit splittings, satellites or widths. The structures were relaxed beforehand in our DFT code's HSE06. The runs have the one k-point (¼, ¼, ¼). The electron leaves the cell, and the hole's periodic images are removed by this study's own solution of Komsa and Pasquarello's model, with the layers' calculated optical permittivities. That leaves a lone hole at its nearest interface, with the thick layer on each side going on for ever, and with any layer of under 8.5 Å between them as it is. No layer has free carriers. The defect has the lowest form that a search found near its site, from starts that were built by rule or proposed by learned potentials. It's named as it was built, and its bonds show what it became. Only a few of the added and near atoms have a hole. Most near ones were picked for a bond to an added atom or for the largest change of their potential in our DFT code, so they aren't typical. Each charge has the spin that a search for lower electronic states found in our DFT code, and keeps it with the hole. Of the charges that stayed at the defect, those given are up to three that HSE06 has lowest as the Fermi level crosses the gap of monoclinic HfO₂, with the one at its top, and the neutral one of a bare O vacancy. None under −4 was tried, and those over +4 only for some impurities and added protons. The defect's own images are removed by that model too, with static permittivities, and its cell is lined up with the clean stack at the far atoms. The PAW files are Hf_sv_GW, O and Si_GW. VASP's warning from BRMIX comes once, as a charged cell's run starts from neutral atoms' densities, and is harmless there. Where mixing didn't settle, a run went on by direct minimisation, and any error from FEXCP is that first try's.", "known_errors": "Against measurements, this study's HSE06 values (r²SCAN's at metals) were off on average by 0.32 eV (28.4%) in 55 shifts of atoms at interfaces or defects (with the right sign in 50 of the 51 of 0.3 eV or more), 0.33 eV (12.1%) in 16 shifts between layers (with the right sign in 16 of the 16 of 0.3 eV or more) and 0.42 eV (42% of a typical shift of 1 eV) in 38 lines counted from another element's or from a metal's Fermi level. Our marks are 25% with nine right signs in ten for each of the first two groups, and 0.5 eV for the third. By those, the first misses. Without GeO₂'s values, whose miss led us to change Ge's PAW file, the first group was 0.29 eV (26.6%) off, and the first misses. 49 more measured values have no calculated one. A measured peak's assignment to a bonding is itself often inferred, and some were measured on another shell, as Ga's and Ge's 3d. Of the shifts in the first two groups, Si's 36 were 0.20 eV (10.8%) off; O's 12 were 0.50 eV (32.1%) off. As a test of the frozen core, HSE06's shifts between gas molecules were set against all-electron ΔSCF in PySCF: Si 2p was, on average over 5 shifts, 0.26 eV (12%) too large; Hf 4f was, on average over 3 shifts, 0.29 eV (21%) too large; O 1s was, on average over 15 shifts, 0.02 eV (1%) off. In r²SCAN, a cell of twice the area moved six shifts in three clean stacks by up to 0.04 eV (4% of a shift of 1 eV), and a 4 × 4 mesh of k-points by up to 0.01. A shift between two layers includes this model's interface dipole. Its error can only be judged from the band offsets, which have the functional's own error too. In our DFT code's HSE06 its barrier for holes from monoclinic HfO₂ into amorphous SiO₂, as a mean over its interfaces, is 0.44 eV (43%) under the median of 2 laboratories' measurements. Over this study's defects the size checks average 0.02, 0.03 and 0.07 eV at charges 0, ±1 and ±2 (about 9, 3 and 6% of the initial-state changes), though far-reaching forms have none. At ±3 and ±4, where few have one, the correction for the defect's images averages 0.4 eV (25%). No higher charge has one, so those are the least sure. ", "notes": ["With the defect in charge +2, the defect has rebonded, and left the site at which it was built; O265 lies 2.1 Å from its own site in the clean stack; O145 lies 3.0 Å from its own site in the clean stack; 7 bonds beyond the defect's own atoms have formed or broken, so the changes include a rearrangement of the stack; in a cell of twice the area, where it may have relaxed to another form, the potential at these atoms differs by up to 0.31 eV in our DFT code's HSE06.", "An unpaired electron splits the lines of the atoms that it lies on, and the values are of the mean.", "No value is given where the ground state's electrons don't lie as in the state that was relaxed. That is so in HSE06, r²SCAN and PBEsol for Si152 in charge −2, Hf41 in charge −2, O265 in charge −2 and O145 in charge −2."], "conventions": "A shift is positive where the binding energy is higher, and counts from a layer's mean line in the clean stack: Si 2p from that of the amorphous SiO₂ and Hf 4f and O 1s from that of the monoclinic HfO₂. A mean line is that of the layer's regular inner atoms, with their mean initial state and the mean screening of up to three of them. A shift's initial-state part is that of the core's Kohn–Sham level in the ground state, and its final-state part is the rest, which comes from how the hole is screened. Each binding energy is calculated as a difference from the same line in a gas, and put on an absolute scale by the measured Si 2p at 107.3 eV in SiH₄ (as given in Ozaki, arXiv:1607.05544, 2016) and O 1s at 539.9 eV in H₂O (as given in Huang, J. Chem. Theory Comput., 20, 7990, 2024). A shift uses no measured value. The valence edge of monoclinic HfO₂ is its bulk's, at the layer's middle in the clean stack, in each functional's own bands, and a crystal's includes spin–orbit coupling. Its distance from this cell's last filled level is our DFT code's, with r²SCAN's for PBEsol. A measurement from the Fermi level is higher by that level's height over the edge. An IAO charge is an atom's charge in our DFT code's intrinsic atomic orbitals, in HSE06, without the hole. Atoms keep their numbers in the clean stack. A depth counts from the plane that divides two layers, which an interface's own atoms can lie on either side of. Interface 1 is monoclinic HfO₂(001) under amorphous SiO₂. Interface 2 is monoclinic HfO₂(001) over amorphous SiO₂. Added atoms follow the last. A change is an atom's binding energy with the defect, less its own in the clean stack. Places in Å count from the defect's centre, with z across the layers. A size check is what a cell of twice the area, relaxed again, would add to a line's initial-state part, going by the potential at that atom in our DFT code's HSE06. The values don't include it.", "mean_lines_of_the_clean_stack": [{"line": "Hf 4f", "layer": "monoclinic HfO₂", "inner_atoms": 30, "of_which_a_hole_counts_in_the_mean": 3, "shift_eV": "the zero", "Hf 4f binding energy from the valence edge of monoclinic HfO₂, less that of gaseous HfF₄ from the vacuum, eV": {"HSE06": -11.63, "r²SCAN": -10.85, "PBEsol": -10.58}, "standard_deviation_of_their_initial_state_shifts_in_PBEsol_eV": 0.09, "slope_of_the_layer's_initial_state_shifts_along_z_in_PBEsol_eV_per_nm": 0.04, "part of the line that is screening by the other layers, in the continuum model, eV": 0.05}, {"line": "O 1s", "layer": "monoclinic HfO₂", "inner_atoms": 50, "of_which_a_hole_counts_in_the_mean": 3, "shift_eV": "the zero", "O 1s binding energy from the valence edge of monoclinic HfO₂, eV": {"HSE06": 527.41, "r²SCAN": 528.12, "PBEsol": 528.53}, "standard_deviation_of_their_initial_state_shifts_in_PBEsol_eV": 0.21, "slope_of_the_layer's_initial_state_shifts_along_z_in_PBEsol_eV_per_nm": 0.04, "part of the line that is screening by the other layers, in the continuum model, eV": 0.05}, {"line": "Si 2p", "layer": "amorphous SiO₂", "inner_atoms": 20, "of_which_a_hole_counts_in_the_mean": 3, "shift_eV": "the zero", "Si 2p binding energy from the valence edge of monoclinic HfO₂, eV": {"HSE06": 100.25, "r²SCAN": 100.96, "PBEsol": 101.05}, "standard_deviation_of_their_initial_state_shifts_in_PBEsol_eV": 0.18, "slope_of_the_layer's_initial_state_shifts_along_z_in_PBEsol_eV_per_nm": 0.07, "part of the line that is screening by the other layers, in the continuum model, eV": -0.1}, {"line": "O 1s", "layer": "amorphous SiO₂", "inner_atoms": 38, "of_which_a_hole_counts_in_the_mean": 3, "shift_eV": {"HSE06": 1.82, "r²SCAN": 1.88, "PBEsol": 1.8}, "O 1s binding energy from the valence edge of monoclinic HfO₂, eV": {"HSE06": 529.23, "r²SCAN": 530.0, "PBEsol": 530.33}, "standard_deviation_of_their_initial_state_shifts_in_PBEsol_eV": 0.17, "slope_of_the_layer's_initial_state_shifts_along_z_in_PBEsol_eV_per_nm": 0.07, "part of the line that is screening by the other layers, in the continuum model, eV": -0.1}], "the_same_atoms_in_the_clean_stack": [{"atom": "Si152", "place": "0.6 Å into the amorphous SiO₂ from interface 1", "bonds_angstrom": {"O145": 1.622, "O237": 1.624, "O227": 1.627, "O233": 1.656}, "iao_charge": 1.76, "Si 2p shift, eV": {"HSE06": -0.45, "r²SCAN": -0.5, "PBEsol": -0.5}, "parts_of_PBEsol's_shift_eV": {"initial_state": 0.04, "final_state": -0.54}}, {"atom": "Hf41", "place": "1.4 Å into the monoclinic HfO₂ from interface 1", "bonds_angstrom": {"O265": 2.0, "O130": 2.077, "O94": 2.128, "O105": 2.133, "O116": 2.181, "O145": 2.234, "O227": 2.355}, "iao_charge": 1.59, "Hf 4f shift, eV": {"HSE06": 0.3, "r²SCAN": 0.28, "PBEsol": 0.26}, "parts_of_PBEsol's_shift_eV": {"initial_state": 0.16, "final_state": 0.1}}, {"atom": "O265", "place": "0.1 Å into the amorphous SiO₂ from interface 1", "bonds_angstrom": {"Si166": 1.63, "Hf41": 2.0, "Hf47": 2.392}, "bond_angles_degrees": [96, 109, 134], "iao_charge": -0.84, "O 1s shift, eV": {"HSE06": 0.33, "r²SCAN": 0.35, "PBEsol": 0.32}, "parts_of_PBEsol's_shift_eV": {"initial_state": -0.34, "final_state": 0.66}}, {"atom": "O145", "place": "at interface 1", "bonds_angstrom": {"Si152": 1.622, "Hf48": 2.124, "Hf41": 2.234}, "bond_angles_degrees": [98, 100, 103], "iao_charge": -0.86, "O 1s shift, eV": {"HSE06": 0.64, "r²SCAN": 0.62, "PBEsol": 0.58}, "parts_of_PBEsol's_shift_eV": {"initial_state": -0.11, "final_state": 0.69}}], "with_the_defect": [{"charge": "+2", "net_spin_moment_mu_B": 0, "Fermi levels at which our DFT code's HSE06 has it lowest of the charges that stayed at the defect, in eV over the valence edge of monoclinic HfO₂ where that layer comes nearest, in a gap of 5.68 eV": [0.0, 4.53], "place": "0.2 Å into the monoclinic HfO₂ from interface 1", "new_bonds_angstrom": {"Hf41–O138": 2.13, "Hf41–O233": 2.25, "Hf46–O145": 2.01, "Hf48–O244": 2.27, "Si152–O265": 1.64}, "broken_bonds_angstrom": {"Hf36–O117": 2.85, "Hf41–O145": 3.65, "Hf42–O233": 4.14, "Hf45–O138": 4.01, "Hf47–O265": 4.68, "Hf48–O145": 3.96, "Hf49–O244": 3.57}, "atoms_with_a_hole": [{"atom": "Si152", "which": "1.5 Å from the defect's centre", "place": "1.0 Å into the amorphous SiO₂ from interface 1", "bonds_angstrom": {"O145": 1.59, "O237": 1.622, "O265": 1.639, "O233": 1.662}, "iao_charge": 1.78, "Si 2p shift, eV": {"HSE06": 0.07, "r²SCAN": 0.02, "PBEsol": -0.02}, "parts_of_PBEsol's_shift_eV": {"initial_state": 0.47, "final_state": -0.49}, "change_eV": {"HSE06": 0.52, "r²SCAN": 0.52, "PBEsol": 0.48}, "parts_of_PBEsol's_change_eV": {"initial_state": 0.44, "final_state": 0.04}, "size_check_eV": -0.15}, {"atom": "Hf41", "which": "2.5 Å from the defect's centre", "place": "1.5 Å into the monoclinic HfO₂ from interface 1", "bonds_angstrom": {"O105": 2.038, "O130": 2.073, "O94": 2.085, "O138": 2.133, "O116": 2.18, "O233": 2.251, "O265": 2.477}, "iao_charge": 1.59, "Hf 4f shift, eV": {"HSE06": 1.05, "r²SCAN": 1.0, "PBEsol": 0.92}, "parts_of_PBEsol's_shift_eV": {"initial_state": 0.87, "final_state": 0.05}, "change_eV": {"HSE06": 0.75, "r²SCAN": 0.72, "PBEsol": 0.66}, "parts_of_PBEsol's_change_eV": {"initial_state": 0.72, "final_state": -0.06}, "size_check_eV": -0.03}, {"atom": "O265", "which": "1.7 Å from the defect's centre", "place": "0.7 Å into the amorphous SiO₂ from interface 1", "bonds_angstrom": {"Si152": 1.639, "Si166": 1.653, "Hf41": 2.477}, "bond_angles_degrees": [92, 94, 135], "iao_charge": -0.91, "O 1s shift, eV": {"HSE06": 2.31, "r²SCAN": 2.32, "PBEsol": 2.18}, "parts_of_PBEsol's_shift_eV": {"initial_state": 1.05, "final_state": 1.13}, "change_eV": {"HSE06": 1.98, "r²SCAN": 1.97, "PBEsol": 1.86}, "parts_of_PBEsol's_change_eV": {"initial_state": 1.4, "final_state": 0.46}, "size_check_eV": -0.1}, {"atom": "O145", "which": "1.3 Å from the defect's centre", "place": "0.4 Å into the amorphous SiO₂ from interface 1", "bonds_angstrom": {"Si152": 1.59, "Hf46": 2.011}, "bond_angles_degrees": [142], "iao_charge": -0.86, "O 1s shift, eV": {"HSE06": 0.88, "r²SCAN": 0.9, "PBEsol": 0.81}, "parts_of_PBEsol's_shift_eV": {"initial_state": 0.06, "final_state": 0.75}, "change_eV": {"HSE06": 0.24, "r²SCAN": 0.28, "PBEsol": 0.23}, "parts_of_PBEsol's_change_eV": {"initial_state": 0.18, "final_state": 0.05}, "size_check_eV": -0.31}], "near_atoms_angstrom": {"O145": [-0.37, -1.04, 0.61], "Si152": [-0.83, 0.34, 1.26], "O265": [0.41, 1.36, 0.92], "O233": [-1.91, 0.98, 0.18], "Hf46": [0.88, -1.81, -0.77], "Hf41": [-0.56, 2.1, -1.24], "O149": [2.57, -1.11, 0.32], "O94": [-0.13, 0.77, -2.78], "O122": [-0.84, -2.3, -1.74], "O237": [-1.26, 0.51, 2.82], "O130": [1.48, 2.28, -1.56], "O118": [2.18, -0.73, -2.17], "Si166": [0.79, 2.91, 1.33], "O211": [1.41, -2.14, 2.5], "O138": [-0.24, 3.63, 0.22], "O116": [-2.47, 1.7, -2.21], "O249": [1.17, -3.54, 0.01]}, "PBEsol's initial-state changes of the near atoms' lines, with no hole, eV": {"O145 1s": 0.18, "Si152 2p": 0.44, "O265 1s": 1.4, "O233 1s": 0.5, "Hf46 4f": 0.59, "Hf41 4f": 0.72, "O149 1s": 0.81, "O94 1s": 0.69, "O122 1s": 0.71, "O237 1s": 0.38, "O130 1s": 0.6, "O118 1s": 0.27, "Si166 2p": 0.77, "O211 1s": 0.45, "O138 1s": 0.79, "O116 1s": 0.31, "O249 1s": 0.83}}, {"charge": "0", "net_spin_moment_mu_B": 0, "Fermi levels at which our DFT code's HSE06 has it lowest of the charges that stayed at the defect, in eV over the valence edge of monoclinic HfO₂ where that layer comes nearest, in a gap of 5.68 eV": [4.54, 5.31], "place": "0.2 Å into the monoclinic HfO₂ from interface 1", "new_bonds_angstrom": {"Hf46–Si152": 3.0}, "atoms_with_a_hole": [{"atom": "Si152", "which": "1.4 Å from the defect's centre", "place": "0.6 Å into the amorphous SiO₂ from interface 1", "bonds_angstrom": {"O237": 1.678, "O145": 1.691, "O233": 1.729, "Hf46": 3.005}, "iao_charge": 1.02, "Si 2p shift, eV": {"HSE06": -1.85, "r²SCAN": -1.93, "PBEsol": -1.75}, "parts_of_PBEsol's_shift_eV": {"initial_state": -0.7, "final_state": -1.05}, "change_eV": {"HSE06": -1.4, "r²SCAN": -1.43, "PBEsol": -1.25}, "parts_of_PBEsol's_change_eV": {"initial_state": -0.74, "final_state": -0.51}, "size_check_eV": -0.02}, {"atom": "Hf41", "which": "2.5 Å from the defect's centre", "place": "1.6 Å into the monoclinic HfO₂ from interface 1", "bonds_angstrom": {"O265": 2.004, "O105": 2.036, "O130": 2.052, "O145": 2.063, "O94": 2.099, "O116": 2.184}, "iao_charge": 1.54, "Hf 4f shift, eV": {"HSE06": -0.05, "r²SCAN": -0.06, "PBEsol": -0.06}, "parts_of_PBEsol's_shift_eV": {"initial_state": -0.18, "final_state": 0.12}, "change_eV": {"HSE06": -0.35, "r²SCAN": -0.34, "PBEsol": -0.32}, "parts_of_PBEsol's_change_eV": {"initial_state": -0.33, "final_state": 0.01}, "size_check_eV": 0.0}, {"atom": "O265", "which": "3.4 Å from the defect's centre", "place": "at interface 1", "bonds_angstrom": {"Si166": 1.636, "Hf41": 2.004, "Hf47": 2.351}, "bond_angles_degrees": [97, 107, 132], "iao_charge": -0.85, "O 1s shift, eV": {"HSE06": 0.4, "r²SCAN": 0.41, "PBEsol": 0.38}, "parts_of_PBEsol's_shift_eV": {"initial_state": -0.29, "final_state": 0.67}, "change_eV": {"HSE06": 0.07, "r²SCAN": 0.06, "PBEsol": 0.05}, "parts_of_PBEsol's_change_eV": {"initial_state": 0.05, "final_state": 0.0}, "size_check_eV": 0.01}, {"atom": "O145", "which": "1.9 Å from the defect's centre", "place": "0.2 Å into the monoclinic HfO₂ from interface 1", "bonds_angstrom": {"Si152": 1.691, "Hf41": 2.063, "Hf48": 2.151}, "bond_angles_degrees": [103, 108, 125], "iao_charge": -0.82, "O 1s shift, eV": {"HSE06": 0.48, "r²SCAN": 0.49, "PBEsol": 0.46}, "parts_of_PBEsol's_shift_eV": {"initial_state": 0.05, "final_state": 0.41}, "change_eV": {"HSE06": -0.16, "r²SCAN": -0.14, "PBEsol": -0.13}, "parts_of_PBEsol's_change_eV": {"initial_state": 0.16, "final_state": -0.29}, "size_check_eV": 0.01}], "near_atoms_angstrom": {"Si152": [-1.09, -0.36, 0.79], "O145": [-1.56, 1.07, 0.02], "Hf46": [0.99, -1.74, -0.88], "Hf41": [-0.42, 2.12, -1.34], "O149": [2.42, -0.96, 0.44], "O233": [-2.5, -1.1, 0.11], "O237": [-1.44, -0.05, 2.4], "O122": [-0.8, -2.26, -1.66], "O94": [0.0, 0.79, -2.91], "O130": [1.62, 2.24, -1.56], "O118": [2.28, -0.66, -2.2], "O265": [-0.34, 3.33, 0.26], "O211": [1.03, -2.22, 2.36], "Hf48": [-3.4, 0.51, -0.95], "Si161": [2.5, -1.89, 1.75], "O249": [1.25, -3.43, -0.05], "O116": [-2.34, 1.71, -2.29]}, "PBEsol's initial-state changes of the near atoms' lines, with no hole, eV": {"Si152 2p": -0.74, "O145 1s": 0.16, "Hf46 4f": -0.06, "Hf41 4f": -0.33, "O149 1s": 0.03, "O233 1s": -0.28, "O237 1s": -0.64, "O122 1s": -0.01, "O94 1s": 0.13, "O130 1s": 0.1, "O118 1s": -0.08, "O265 1s": 0.05, "O211 1s": -0.12, "Hf48 4f": 0.12, "Si161 2p": -0.09, "O249 1s": 0.14, "O116 1s": -0.1}}, {"charge": "−1", "net_spin_moment_mu_B": 1, "hirshfeld_spins_in_dft's_HSE06": {"Hf41": 0.33, "Hf46": 0.26, "Si152": 0.13}, "Fermi levels at which our DFT code's HSE06 has it lowest of the charges that stayed at the defect, in eV over the valence edge of monoclinic HfO₂ where that layer comes nearest, in a gap of 5.68 eV": [5.33, 5.57], "place": "0.2 Å into the monoclinic HfO₂ from interface 1", "new_bonds_angstrom": {"Hf46–Si152": 2.9}, "atoms_with_a_hole": [{"atom": "Si152", "which": "1.4 Å from the defect's centre", "place": "0.6 Å into the amorphous SiO₂ from interface 1", "bonds_angstrom": {"O237": 1.699, "O145": 1.706, "O233": 1.749, "Hf46": 2.903}, "iao_charge": 0.96, "Si 2p shift, eV": {"HSE06": -2.52, "r²SCAN": -2.6, "PBEsol": -2.38}, "parts_of_PBEsol's_shift_eV": {"initial_state": -1.14, "final_state": -1.24}, "change_eV": {"HSE06": -2.07, "r²SCAN": -2.1, "PBEsol": -1.88}, "parts_of_PBEsol's_change_eV": {"initial_state": -1.18, "final_state": -0.7}, "size_check_eV": 0.0}, {"atom": "Hf41", "which": "2.4 Å from the defect's centre", "place": "1.5 Å into the monoclinic HfO₂ from interface 1", "bonds_angstrom": {"O265": 2.016, "O145": 2.077, "O130": 2.1, "O94": 2.142, "O116": 2.18, "O105": 2.217}, "iao_charge": 1.37, "Hf 4f shift, eV": {"HSE06": -1.24, "r²SCAN": -1.14, "PBEsol": -0.93}, "parts_of_PBEsol's_shift_eV": {"initial_state": -0.59, "final_state": -0.34}, "change_eV": {"HSE06": -1.54, "r²SCAN": -1.42, "PBEsol": -1.19}, "parts_of_PBEsol's_change_eV": {"initial_state": -0.74, "final_state": -0.45}, "size_check_eV": 0.0}, {"atom": "O265", "which": "3.3 Å from the defect's centre", "place": "at interface 1", "bonds_angstrom": {"Si166": 1.629, "Hf41": 2.016, "Hf47": 2.348}, "bond_angles_degrees": [97, 111, 133], "iao_charge": -0.85, "O 1s shift, eV": {"HSE06": -0.02, "r²SCAN": 0.01, "PBEsol": 0.03}, "parts_of_PBEsol's_shift_eV": {"initial_state": -0.63, "final_state": 0.66}, "change_eV": {"HSE06": -0.35, "r²SCAN": -0.34, "PBEsol": -0.3}, "parts_of_PBEsol's_change_eV": {"initial_state": -0.29, "final_state": -0.01}, "size_check_eV": 0.0}, {"atom": "O145", "which": "2.0 Å from the defect's centre", "place": "0.1 Å into the monoclinic HfO₂ from interface 1", "bonds_angstrom": {"Si152": 1.706, "Hf41": 2.077, "Hf48": 2.125}, "bond_angles_degrees": [103, 106, 114], "iao_charge": -0.81, "O 1s shift, eV": {"HSE06": -0.17, "r²SCAN": -0.15, "PBEsol": -0.12}, "parts_of_PBEsol's_shift_eV": {"initial_state": -0.43, "final_state": 0.31}, "change_eV": {"HSE06": -0.81, "r²SCAN": -0.77, "PBEsol": -0.71}, "parts_of_PBEsol's_change_eV": {"initial_state": -0.31, "final_state": -0.4}, "size_check_eV": 0.01}], "near_atoms_angstrom": {"Si152": [-1.11, -0.35, 0.81], "Hf46": [0.91, -1.58, -0.87], "O145": [-1.68, 1.11, 0.15], "Hf41": [-0.39, 1.96, -1.24], "O149": [2.44, -0.94, 0.43], "O233": [-2.52, -1.1, 0.1], "O237": [-1.44, -0.06, 2.45], "O122": [-0.81, -2.24, -1.68], "O94": [0.0, 0.94, -3.09], "O130": [1.66, 2.29, -1.58], "O118": [2.28, -0.61, -2.23], "O265": [-0.3, 3.31, 0.25], "O211": [1.05, -2.23, 2.4], "O249": [1.23, -3.33, -0.05], "Hf48": [-3.41, 0.51, -0.94], "Si161": [2.5, -1.91, 1.71], "O116": [-2.3, 1.68, -2.25]}, "PBEsol's initial-state changes of the near atoms' lines, with no hole, eV": {"Si152 2p": -1.18, "Hf46 4f": -0.46, "O145 1s": -0.31, "Hf41 4f": -0.74, "O149 1s": -0.24, "O233 1s": -0.61, "O237 1s": -1.09, "O122 1s": -0.3, "O94 1s": -0.28, "O130 1s": -0.28, "O118 1s": -0.31, "O265 1s": -0.29, "O211 1s": -0.42, "O249 1s": -0.36, "Hf48 4f": -0.24, "Si161 2p": -0.27, "O116 1s": -0.32}}, {"charge": "−2", "net_spin_moment_mu_B": 0, "Fermi levels at which our DFT code's HSE06 has it lowest of the charges that stayed at the defect, in eV over the valence edge of monoclinic HfO₂ where that layer comes nearest, in a gap of 5.68 eV": [5.58, 5.68], "place": "0.2 Å into the monoclinic HfO₂ from interface 1", "new_bonds_angstrom": {"Hf41–Hf46": 3.44, "Hf46–Si152": 2.88, "Si161–O249": 1.8}, "atoms_with_a_hole": [{"atom": "Si152", "which": "1.4 Å from the defect's centre", "place": "0.6 Å into the amorphous SiO₂ from interface 1", "bonds_angstrom": {"O145": 1.706, "O237": 1.711, "O233": 1.752, "Hf46": 2.88}, "iao_charge": 0.96, "size_check_eV": 0.02}, {"atom": "Hf41", "which": "2.3 Å from the defect's centre", "place": "1.5 Å into the monoclinic HfO₂ from interface 1", "bonds_angstrom": {"O265": 2.056, "O130": 2.092, "O145": 2.138, "O116": 2.147, "O94": 2.201, "O105": 2.323, "Hf46": 3.441}, "iao_charge": 1.24, "size_check_eV": -0.01}, {"atom": "O265", "which": "3.3 Å from the defect's centre", "place": "at interface 1", "bonds_angstrom": {"Si166": 1.625, "Hf41": 2.056, "Hf47": 2.323}, "bond_angles_degrees": [97, 110, 135], "iao_charge": -0.87, "size_check_eV": -0.03}, {"atom": "O145", "which": "2.1 Å from the defect's centre", "place": "at interface 1", "bonds_angstrom": {"Si152": 1.706, "Hf48": 2.111, "Hf41": 2.138}, "bond_angles_degrees": [101, 102, 107], "iao_charge": -0.82, "size_check_eV": 0.01}], "near_atoms_angstrom": {"Si152": [-1.1, -0.24, 0.85], "Hf46": [0.83, -1.29, -1.02], "O145": [-1.73, 1.22, 0.24], "Hf41": [-0.38, 1.92, -1.27], "O149": [2.44, -0.93, 0.22], "O233": [-2.45, -1.08, 0.12], "O237": [-1.47, -0.02, 2.5], "O122": [-0.76, -2.38, -1.59], "O130": [1.67, 2.22, -1.56], "O118": [2.26, -0.52, -2.35], "O265": [-0.24, 3.33, 0.22], "O249": [1.38, -3.08, 0.0], "O211": [0.99, -2.39, 2.3], "Si161": [2.31, -2.24, 1.29], "Hf48": [-3.35, 0.5, -0.91], "O116": [-2.29, 1.72, -2.23], "O94": [-0.01, 1.36, -3.36]}}], "agreement_of_the_functionals_on_the_changes": {"margin": 0.1, "all methods": {"on_each_atom's_sign": {"agree": 11, "disagree": 0, "too_close_to_tell": 1}, "on_each_pair's_order": {"agree": 64, "disagree": 0, "too_close_to_tell": 2}}, "r²SCAN against HSE06": {"on_each_atom's_sign": {"agree": 11, "disagree": 0, "too_close_to_tell": 1}, "on_each_pair's_order": {"agree": 64, "disagree": 0, "too_close_to_tell": 2}, "mean_difference": 0.0108, "mean_absolute_difference_as_percent_of_the_mean_size": 3.4, "mean_absolute_difference_in_changes_between_atoms_as_percent_of_their_mean_size": 3.5}, "PBEsol against HSE06": {"on_each_atom's_sign": {"agree": 11, "disagree": 0, "too_close_to_tell": 1}, "on_each_pair's_order": {"agree": 64, "disagree": 0, "too_close_to_tell": 2}, "mean_difference": 0.0517, "mean_absolute_difference_as_percent_of_the_mean_size": 11.5, "mean_absolute_difference_in_changes_between_atoms_as_percent_of_their_mean_size": 11.5}}, "median minutes for one hole on 32 CPUs, with each functional starting from the last one's orbitals": {"PBEsol": 8.0, "r²SCAN": 8.7, "HSE06": 41.9}, "run_times": ["single points of the ground state in VASP, in PBEsol, then r²SCAN, then HSE06, 5 runs (266 to 267 atoms): 5,537 to 9,591 s each on 32 vCPUs (AMD EPYC).", "single points with a core hole in VASP, in PBEsol, then r²SCAN, then HSE06, 32 runs (266 to 267 atoms): 2,396 to 11,069 s each on 32 vCPUs (AMD EPYC, Intel Xeon).", "single points with a core hole in VASP, in PBEsol, then r²SCAN (266 atoms): 2,022 s on 32 vCPUs (AMD EPYC)."]}